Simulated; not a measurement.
{"formula": "V2Pd5Au5", "space_group": "P-1", "property": "relaxed structure and formation energy", "method": {"name": "r²SCAN", "program": "our DFT code", "known_error": "On magnetic metals in our tests, it missed measured formation enthalpies by 0.08 eV per atom and volumes by 2% on average. Its competing phases and elements may have used any of our builds. Put on one zero, their energies agreed within 0.13 meV per atom in nine of ten, but about one magnetic run in fifty ended in another state."}, "notes": ["A learned potential took the relaxation's first steps, and DFT finished it. No distortion of lower symmetry was looked for, except any that an order of spins or orbitals brings, so the crystal may be unstable against one.", "The values with spin–orbit coupling rest on a further run, with no atom moved and the spins started along c. All the others leave it out. In our tests on six compounds, our DFT code and VASP differed by 0.01 eV per atom on average in the coupling's effect on the formation energy.", "The hull is built from a list of measured and predicted phases of these elements, in the same method. Most of those were relaxed by a learned potential and then loosely by DFT, which in a few left the potential's cell as it was.", "In our tests the cohesive energies of 22 transition metals missed by 0.4 eV per atom on average, and a compound carries its elements' errors in proportion.", "The states at the Fermi level are averaged over about 0.1 eV.", "A label such as Pd1 counts that element's sites, in the structure's order.", "The formation energy is relative to bcc V, fcc Pd (ferromagnetic in r²SCAN, unlike the real metal; the moments lower that metal by about 10 meV per Pd atom) and fcc Au.", "Our list of phases has no other structure of this formula, so none was compared.", "r²SCAN can give a metal moments that are too large, or that the real one lacks, and can choose the wrong order."], "values": {"formation_energy_eV_per_atom": -0.171, "energy_above_hull_meV_per_atom": 24, "cohesive_energy_eV_per_atom": 4.08, "band_gap_eV": 0.0, "states_at_fermi_level_per_eV_per_atom": 0.56, "unenhanced_sommerfeld_coefficient_mJ_per_K2_per_mol_of_atoms": 1.31, "density_g_per_cm3": 14.07, "volume_Å3_per_atom": 15.92, "magnetic_order": "antiferromagnetic", "kind_of_order_is_decided_in_this_method": true, "net_moment_μB_per_formula_unit": 0.0, "formation_energy_with_spin_orbit_eV_per_atom": -0.183, "band_gap_with_spin_orbit_eV": 0.0, "states_at_fermi_level_with_spin_orbit_per_eV_per_atom": 0.58, "dimensions_of_bonding": 3, "is_polar": false, "nearest_neighbours_Å": {"V–Pd": 2.69, "Au–Au": 2.78, "Pd–Au": 2.79}, "neighbours": {"V": "6 Pd at 2.69 to 2.88 Å and 6 Au at 2.80 to 2.87 Å [cuboctahedron]", "Pd1": "8 Au at 2.80 to 2.86 Å, 2 Pd at 2.84 Å and 2 V at 2.87 Å [cuboctahedron]", "Pd2": "2 V at 2.69 and 2.80 Å, 5 Pd at 2.77 to 2.88 Å and 5 Au at 2.80 to 2.85 Å [cuboctahedron]", "Pd3": "3 V (1 at 2.78, 1 at 2.82 and 1 at 2.88 Å), 6 Au at 2.79 to 2.84 Å and 3 Pd (1 at 2.82, 1 at 2.83 and 1 at 2.84 Å) [cuboctahedron]", "Au1": "8 Pd (2 at 2.79, 4 at 2.81 and 2 at 2.85 Å), 2 V at 2.80 Å and 2 Au at 2.82 Å [cuboctahedron]", "Au2": "6 Pd at 2.80 to 2.84 Å, 3 V (1 at 2.81, 1 at 2.83 and 1 at 2.84 Å) and 3 Au (2 at 2.82 and 1 at 2.88 Å) [cuboctahedron]", "Au3": "5 Au at 2.78 to 2.89 Å, 5 Pd at 2.80 to 2.86 Å and 2 V at 2.85 and 2.87 Å [cuboctahedron]"}, "lowest_mixture_of_other_formulas": [{"formula": "VPd3Au2", "space_group": "Cmmm", "share_of_atoms": 0.771, "formation_energy_eV_per_atom": -0.213, "structure_is_from": "Alexandria"}, {"formula": "Pd3Au8", "space_group": "C2/m", "share_of_atoms": 0.115, "formation_energy_eV_per_atom": -0.099, "structure_is_from": "Alexandria"}, {"formula": "VAu2", "space_group": "Immm", "share_of_atoms": 0.115, "formation_energy_eV_per_atom": -0.168, "structure_is_from": "the Materials Project"}], "energy_above_that_mixture_meV_per_atom": 24}, "structure": {"cell": {"a": 4.881, "b": 4.894, "c": 9.343, "alpha": 94.9, "beta": 94.75, "gamma": 119.7}, "sites": [["V", "2i", 0.4101, 0.0743, 0.2567], ["Pd", "1a", 0, 0, 0], ["Pd", "2i", 0.1717, 0.8375, 0.4964], ["Pd", "2i", 0.2561, 0.2502, 0.7485], ["Au", "1h", 0.5, 0.5, 0.5], ["Au", "2i", 0.0781, 0.4114, 0.2516], ["Au", "2i", 0.3394, 0.6716, 0.9971]], "relaxed_in": "r²SCAN", "before_relaxation": {"source": "a calculated one from the Alexandria database", "space_group": "P-1", "cell": {"a": 4.9, "b": 4.943, "c": 9.391, "alpha": 95.2, "beta": 94.11, "gamma": 119.64}, "sites": [["V", "2i", 0.4072, 0.0705, 0.2569], ["Pd", "1a", 0, 0, 0], ["Pd", "2i", 0.1747, 0.84, 0.496], ["Pd", "2i", 0.2532, 0.2485, 0.7487], ["Au", "1h", 0.5, 0.5, 0.5], ["Au", "2i", 0.0756, 0.409, 0.2518], ["Au", "2i", 0.3395, 0.6728, 0.9981]]}}, "run_times": {"relaxation_and_ground_state": ["The learned potential PET-OMat, first guess at the structure, which DFT may not use (12 atoms): 10 s on 4 vCPUs (AMD EPYC).", "Our DFT code, r²SCAN single point (12 atoms, 60 k-points, spin-polarised): 40 s on 4 vCPUs (Intel Xeon).", "Our DFT code, r²SCAN single point, 21 runs: from 24 s (12 atoms, 256 k-points, light settings) to 2.4 min (24 atoms, 250 k-points, spin-polarised) on 16 vCPUs, summing to 27 min.", "Our DFT code, r²SCAN relaxation, 2 runs (spin-polarised, 5 steps): 65 s (12 atoms, 224 k-points) and 2.9 min (24 atoms, 112 k-points) on 16 vCPUs (Intel Xeon).", "Our DFT code, r²SCAN single point with band energies, 2 runs (24 atoms, 250 k-points, bands at 164 k-points, spin-polarised): 4.4 to 4.7 min each on 16 vCPUs (Intel Xeon).", "Our DFT code, r²SCAN single point with density of states (24 atoms, 54 k-points, 432-point k-mesh for the density of states, spin-polarised): 2.5 min on 16 vCPUs (Intel Xeon).", "Our DFT code, r²SCAN+SOC single point with density of states (24 atoms, 54 k-points, 432-point k-mesh for the density of states): 10 min on 16 vCPUs (Intel Xeon).", "Together these used 14 vCPU-hours."]}}